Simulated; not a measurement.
{"formula": "ScZn5", "space_group": "C2/m", "property": "Bader charges", "method": {"name": "r²SCAN, with Bader's analysis of the density", "program": "our DFT code", "known_error": "In our tests on over 100 crystals, our DFT code's and VASP's mean charges of an element differed by 0.01 e in the median, and by about 0.3 e at most, in perchlorates, where our DFT code's match a calculation with all the electrons."}, "notes": ["Sites are numbered by element in the order of the structure's list, and are given only where an element's atoms differ by 0.05 e or more.", "A Bader charge is not an oxidation state: in a salt it's usually smaller, and in an alloy it also counts how the atoms share the space.", "Our own script averages the atoms' charges, and gives any maximum of the density on a bond between two like atoms of a non-metal or metalloid to those atoms.", "Electrons between the atoms, as in an electride, count as an atom's unless the density has a maximum there."], "caution": "The crystal's structure or ground state is in some doubt; see the notes after the results.", "structure": {"cell": {"a": 7.689, "b": 4.262, "c": 5.797, "beta": 97.32}, "sites": [["Sc", "2a", 0, 0, 0], ["Zn", "2c", 0, 0, 0.5], ["Zn", "4i", 0.3097, 0, 0.7435], ["Zn", "4i", 0.3631, 0, 0.2565]], "relaxed_in": "r²SCAN", "starting_structure": "a calculated one from the Alexandria database"}, "values": {"mean_charges_e": {"Sc": 1.48, "Zn": -0.3}, "charges_of_unlike_sites_e": {"Zn1": -0.13, "Zn2": -0.33, "Zn3": -0.35}, "mean_basin_volumes_Å3": {"Sc": 11.4, "Zn": 16.6}}, "ground_state": {"method": "r²SCAN", "program": "our DFT code", "energy_above_hull_meV_per_atom": 39, "magnetic_order": "none"}, "notes_on_the_results": {"notes": ["The remaining notes are on the crystal's structure and ground state.", "Another structure of this formula, one built by analogy with a form of LuZn₅, in space group P6_3/mmc, lies 21 meV per atom below the crystal."]}, "run_times": {"this_property": ["Our DFT code, r²SCAN single point with Bader charges (6 atoms, 960 k-points): 38 s on 4 vCPUs (AMD EPYC)."]}}